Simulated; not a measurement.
{"molecule": "Fe(chd)(CO)2", "what": "The cross section and rate for the ionisation of dicarbonyl(1,3-cyclohexadiene)iron by electrons, with its polarisability, in the gas", "formula": "C8H8FeO2", "ligands": {"chd": "1,3-cyclohexadiene", "CO": "carbonyl"}, "about": "Each species is calculated as one molecule in vacuum, in its lowest form found. Molecules are chosen to fill series, and some have never been made.", "series": ["The ions of Fe(CO)2L (L neutral), in the gas", "The ions of Fe(chd)(CO)ₙ, in the gas"], "method": {"structure": "The lowest form found of the neutral, a singlet, from starts that the learned potential OrbMol-v2 proposed. It was relaxed in ωB97X-D3(BJ), in PySCF.", "cross_section": "The binary-encounter-Bethe (BEB) model of Kim and Rudd (Phys. Rev. A 50, 3954), a formula with no fitted constant, on the binding and kinetic energies of Hartree–Fock orbitals from PySCF 2.15.1. Those are in def2-TZVP. The level with the largest share (36%) of the orbital that ωB97X-D3(BJ)'s ion lacks is moved to ωB97M-V's vertical ionisation energy, as is any that lies above that, and the others keep Hartree–Fock's energies, which are often too deep. The rates depend strongly on those levels, so they're rougher than the peak. It's the total over all the ions that a collision gives, but leaves out excitation followed by autoionisation. Orbitals of like energies are listed together. Atoms beyond Ne have that basis uncontracted, and SBKJC core potentials, after Huo and Kim (Chem. Phys. Lett. 319, 576). Ionisation from those cores is left out.", "on_G₀W₀'s_levels": "The same sum, on ωB97X-D3(BJ)'s orbitals in that basis, with their binding energies from PySCF's G₀W₀ (density-fitted, by analytic continuation), and with no level moved. Each estimates a band of the photoelectron spectrum, without spin–orbit coupling, though beyond about 20 eV a real band often breaks up into satellites. Levels that DFT puts deeper than 40 eV only keep DFT's energies, and are marked so. A level's make-up is Löwdin's, in the free atoms' orbitals.", "dipole_and_polarisability": "ωB97M-V without its VV10 term, in PySCF, with all electrons in x2c-TZVPPall and diffuse functions. The polarisability is the electronic part alone, from the dipole in small static fields."}, "checks_against_measurements": ["On 1 measured peak cross section of a transition metal's compound, BEB on Hartree–Fock's levels is off by 0.30 Å² (2.0%), but that is too few to judge. BEB on G₀W₀'s levels is off by 9.7%.", "The rates, and the cross sections away from the peak, aren't checked.", "On 23 measured first photoelectron bands of transition metals' compounds (mostly closed shells), G₀W₀ is off by a mean of 0.25 eV (2.6%) and at most 0.7 eV, which passes the limit of 5% that was set beforehand. Their deeper levels aren't checked.", "On 16 measured polarisabilities (of hydrides, halides, three metallocenes and OsO4), ωB97M-V is off by a mean of 0.31 Å³ (3.6%), which passes the limit of 6% that was set beforehand, as do its trends. It had no case like this one, so this counts as unchecked."], "doubts": ["Some of these results are doubtful; see the notes after them."], "vertical_ionisation_energy_eV": {"ωB97M-V": 7.23, "PBE0-D3(BJ)": 7.24, "r²SCAN-D4": 7.47, "B2GP-PLYP-D3(BJ)": 8.16}, "Hartree–Fock_orbitals_[binding_eV,kinetic_eV,electrons]": [[7.7, 55.1, 2], [8.9, 40.3, 2], [11.5, 53.2, 2], [11.9, 77.8, 2], [12.2, 85.2, 2, "moved to the ionisation energy"], [12.7, 83.0, 2], [13.1, 58.0, 2], [13.4, 95.0, 2], [13.7, 147.1, 2], [14.8, 40.5, 4], [15.5, 45.1, 2], [16.2, 33.2, 2], [17.2, 57.8, 2], [17.7, 50.3, 8], [18.1, 46.5, 2], [18.7, 38.8, 2], [18.8, 46.2, 2], [21.8, 41.3, 2], [22.0, 69.7, 2], [22.3, 39.2, 2], [22.6, 60.8, 2], [26.6, 39.6, 2], [27.3, 37.9, 2], [30.6, 37.5, 2], [41.2, 77.5, 4], [74.1, 103.9, 6], [114.6, 56.4, 2], [306.3, 436.0, 16], [562.4, 794.5, 4]], "BEB_cross_section_Å²": {"8 eV": 0.159, "10 eV": 0.957, "12 eV": 1.88, "15 eV": 3.61, "20 eV": 7.3, "30 eV": 13.9, "50 eV": 20.1, "70 eV": 22.0, "100 eV": 22.2, "200 eV": 18.6, "500 eV": 11.5, "1000 eV": 7.11}, "its_peak": {"eV": 86, "Å²": 22.3}, "BEB_rate_coefficient_for_Maxwellian_electrons_m³_per_s": {"kT = 2 eV": {"value": 1.1e-15, "with_the_methods'_highest_and_lowest_ionisation_energies": [7.9e-16, 1.1e-15]}, "kT = 3 eV": {"value": 6e-15, "with_the_methods'_highest_and_lowest_ionisation_energies": [4.9e-15, 6e-15]}, "kT = 5 eV": {"value": 3.1e-14, "with_the_methods'_highest_and_lowest_ionisation_energies": [2.8e-14, 3.1e-14]}, "kT = 10 eV": {"value": 1.5e-13, "with_the_methods'_highest_and_lowest_ionisation_energies": [1.4e-13, 1.5e-13]}}, "on_G₀W₀'s_levels": {"G₀W₀_levels_[binding_eV,kinetic_eV,electrons,make-up]": [[7.8, 90.3, 2, "44% C 2p, 41% Fe 3d"], [8.0, 131.1, 2, "67% Fe 3d, 20% C 2p"], [8.2, 156.9, 2, "82% Fe 3d"], [8.3, 106.0, 2, "50% Fe 3d, 31% C 2p"], [8.7, 100.9, 2, "47% Fe 3d, 39% C 2p"], [11.2, 39.1, 2, "77% C 2p"], [11.9, 39.6, 4, "75% C 2p"], [12.7, 33.0, 2, "60% C 2p, 33% H 1s"], [13.8, 36.8, 4, "73% C 2p"], [14.3, 40.1, 2, "69% C 2p"], [14.4, 55.6, 2, "38% C 2p"], [14.9, 51.6, 2, "43% O 2p, 38% C 2p"], [15.4, 52.9, 6, "58% O 2p, 32% C 2p"], [15.6, 49.6, 2, "46% O 2p, 38% C 2p"], [15.9, 41.9, 2, "47% C 2p, 26% O 2p"], [16.5, 36.6, 2, "36% H 1s, 35% C 2p"], [17.2, 28.6, 2, "62% C 2p, 25% H 1s"], [18.4, 71.0, 2, "52% O 2p, 20% C 2s"], [18.7, 63.5, 2, "39% O 2p, 26% C 2s"], [19.8, 38.3, 4, "42% C 2p, 34% C 2s"], [23.2, 40.9, 2, "59% C 2s, 24% C 2p"], [23.9, 39.0, 2, "57% C 2s, 23% C 2p"], [26.3, 38.2, 2, "66% C 2s"], [34.3, 78.5, 4, "58% O 2s"], [63.0, 103.4, 6, "99% Fe 3p", "DFT's"], [98.3, 56.1, 2, "95% Fe 3s", "DFT's"], [280.5, 435.5, 16, "99% C 1s", "DFT's"], [524.9, 793.7, 4, "100% O 1s", "DFT's"]], "BEB_cross_section_Å²": {"8 eV": 0.0252, "10 eV": 0.761, "12 eV": 1.67, "15 eV": 3.84, "20 eV": 8.8, "30 eV": 16.6, "50 eV": 23.5, "70 eV": 25.5, "100 eV": 25.5, "200 eV": 21.3, "500 eV": 13.1, "1000 eV": 8.1}, "its_peak": {"eV": 84, "Å²": 25.7}, "BEB_rate_coefficient_for_Maxwellian_electrons_m³_per_s": {"kT = 2 eV": 9.6e-16, "kT = 3 eV": 6.1e-15, "kT = 5 eV": 3.5e-14, "kT = 10 eV": 1.7e-13}, "agreement": "Its first level, at 7.78 eV, is 8% above ωB97M-V's vertical ionisation energy. Its peak is 15% above that on Hartree–Fock's levels, and its rate at kT = 3 eV is 1% above theirs."}, "in_ωB97M-V": {"dipole_moment_D": 1.99, "mean_polarisability_Å³": 18.3}, "atoms_in_ωB97X-D3(BJ)_Å": "Fe 0.000 0.000 0.000; C 1.950 -2.014 -0.799; C 1.914 -0.972 -1.936; C 0.618 -0.174 -1.892; C -0.632 -0.874 -1.705; C -0.587 -1.832 -0.665; C 0.659 -1.970 0.011; H 2.805 -1.832 -0.130; H 2.090 -3.030 -1.207; H 2.765 -0.277 -1.851; H 2.013 -1.459 -2.923; H 0.593 0.694 -2.560; H -1.565 -0.620 -2.216; H -1.512 -2.272 -0.275; H 0.655 -2.569 0.929; C -0.833 1.561 -0.335; O -1.335 2.550 -0.616; C 1.503 0.606 0.724; O 2.537 0.968 1.059", "notes_on_the_results": {"doubts": ["The double hybrid lies 0.69 eV outside the other functionals' range for the vertical ionisation energy. Either side may be wrong, as where one determinant describes a species badly.", "The methods disagree on the spin of Fe(chd)(CO)2: the triplet is lower in PBE0-D3(BJ), by up to 0.07 eV. The relaxed Fe(chd)(CO)2 is taken as the singlet in every method.", "In the reference determinant of B2GP-PLYP-D3(BJ), Fe(chd)(CO)2⁺ at the neutral's structure is a mixture of spins (⟨S²⟩ is 1.36, against 0.75 for a pure doublet), which makes B2GP-PLYP-D3(BJ) less sure."]}, "run_times": ["ωB97X-D3(BJ) relaxations of a neutral species, with its vibrations, and its single points in four functionals and with spin–orbit coupling, and its ions at that structure, its Hartree–Fock orbitals and its dipole in small fields, in PySCF (19 atoms): 1,639 s on 16 vCPUs (Intel Xeon).", "ωB97X-D3(BJ) single points of a neutral and its cation, with the neutral's Hartree–Fock orbitals and G0W0 levels, in PySCF (19 atoms): 233 s on 16 vCPUs (AMD EPYC)."]}